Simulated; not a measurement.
{"material": "amorphous Y₀.₆Zr₀.₄O₁.₇ on GaN", "family": "amorphous insulators on GaN and silicon carbide", "design": {"channel": "GaN", "host": "Y", "guest": "Zr", "share": 0.4, "nitrogen": 0}, "what": "one periodic stack of amorphous Y₀.₆Zr₀.₄O₁.₇ and GaN(0001), with two interfaces", "formula": "Ga120Y24Zr16H18N120O77", "method": "Quenched from the melt with the learned potential PET-MAD, and partly relaxed in r²SCAN with the channel's inner planes held. The barriers use this stack's line-up, HSE06 edges for the channel, and dielectric-dependent PBE0 edges for the vibrating glass. The channel is two mirrored halves, whose backs are capped with hydrogen and face each other across a gap.", "check_against_measurements": {"summary": "Barriers for holes were compared with 18 photoemission values from three groups, mostly of simple oxides on GaN. A change of insulator within one group's values was 0.63 eV off, against 1.03 eV for predicting no change, but among the metal oxides alone it was hardly better than predicting no change. Barriers for electrons failed the same check (1.6 eV off, no better than no change), and oxynitrides, the interface's own dipole and the other properties are unchecked.", "properties": {"barrier for holes": {"bar": "missed, with an error in a change of 0.63 eV, where 0.5 was allowed and predicting no change gives 1.03", "least_change_taken_as_resolved": "0.65 eV"}}, "failed": {"barrier for electrons": "an error in a change of 1.63 eV, against a bar of 0.50 and 1.60 for predicting no change"}}, "known_limit": "Against 12 measured cases on GaN and SiC, ten of this method's conduction edges were within about 0.8 eV, as often high as low. MgO's was about 3 eV too low, and that of an oxide of Al and Ti 1.5 eV too high. So a change in the barrier for electrons between insulators was no better than predicting none.", "caveats": ["By our own rule, a cell is partly crystallised if its cations' strongest Bragg peak is over half a perfect crystal's. Glassy ones have 0.15 to 0.4 of it, and some lie between.", "The hybrid's gaps of these glasses can miss those of real films by about 2 eV either way. Silica's is 9.9 eV against a measured 8.9 (Afanas'ev and Stesmans, 2000), and MgO's barriers on GaN are 2.3 eV for holes and 0.1 for electrons, against a measured 1.2 and 2.8 (Supardan and colleagues, 2019)."], "quench_ps": 13.8, "partly_crystallised": false, "strongest_bragg_peak_of_the_cations": 0.281, "barriers_ev": {"electrons": 1.606, "holes": 1.071}, "r2scan_gap_at_one_k_point_ev": 2.368, "largest_force_left_ev_angstrom": 0.089, "structure_from_learned_potential": {"lattice_angstrom": [[9.567, 5.524, 0.0], [-9.567, 5.524, 0.0], [0.0, 0.0, 47.58]], "sites_fractional": [["Ga", 0.001, 0.5036, 0.5887], ["Ga", 0.1791, 0.8391, 0.588], ["Ga", 0.0045, 0.9934, 0.5904], ["Ga", 0.1643, 0.3325, 0.5911], ["Ga", 0.3319, 0.6655, 0.5912], ["Ga", 0.335, 0.168, 0.5925], ["Ga", 0.4991, 0.4941, 0.5917], ["Ga", 0.6684, 0.8345, 0.5812], ["Ga", 0.5047, 0.0045, 0.5911], ["Ga", 0.67, 0.3347, 0.5901], ["Ga", 0.8287, 0.6599, 0.5869], ["Ga", 0.8354, 0.1666, 0.5901], ["N", 0.1717, 0.6682, 0.5753], ["N", 0.3422, 0.0079, 0.5759], ["N", 0.1653, 0.1654, 0.5773], ["N", 0.3351, 0.4994, 0.5777], ["N", 0.4995, 0.8335, 0.5767], ["N", 0.5023, 0.3335, 0.5768], ["N", 0.6622, 0.6638, 0.5757], ["N", 0.8382, 0.9999, 0.5759], ["N", 0.6703, 0.1676, 0.5765], ["N", 0.8332, 0.4968, 0.5746], ["N", 0.0021, 0.8274, 0.5759], ["N", 0.9995, 0.3337, 0.5765], ["Ga", 0.1673, 0.6668, 0.5348], ["Ga", 0.3349, 0.0023, 0.5353], ["Ga", 0.1673, 0.1671, 0.536], ["Ga", 0.3336, 0.4998, 0.5361], ["Ga", 0.4971, 0.8334, 0.5346], ["Ga", 0.5, 0.3327, 0.5359], ["Ga", 0.6653, 0.6638, 0.534], ["Ga", 0.8366, 0.0026, 0.5343], ["Ga", 0.667, 0.1671, 0.5356], ["Ga", 0.8332, 0.4984, 0.5344], ["Ga", 0.0009, 0.833, 0.535], ["Ga", 0.0004, 0.3335, 0.5355], ["N", 0.0, 0.5, 0.5217], ["N", 0.1667, 0.8333, 0.5217], ["N", 0.0, 0.0, 0.5217], ["N", 0.1667, 0.3333, 0.5217], ["N", 0.3333, 0.6667, 0.5217], ["N", 0.3333, 0.1667, 0.5217], ["N", 0.5, 0.5, 0.5217], ["N", 0.6667, 0.8333, 0.5217], ["N", 0.5, 0.0, 0.5217], ["N", 0.6667, 0.3333, 0.5217], ["N", 0.8333, 0.6667, 0.5217], ["N", 0.8333, 0.1667, 0.5217], ["Ga", 0.0, 0.5, 0.4805], ["Ga", 0.1667, 0.8333, 0.4805], ["Ga", 0.0, 0.0, 0.4805], ["Ga", 0.1667, 0.3333, 0.4805], ["Ga", 0.3333, 0.6667, 0.4805], ["Ga", 0.3333, 0.1667, 0.4805], ["Ga", 0.5, 0.5, 0.4805], ["Ga", 0.6667, 0.8333, 0.4805], ["Ga", 0.5, 0.0, 0.4805], ["Ga", 0.6667, 0.3333, 0.4805], ["Ga", 0.8333, 0.6667, 0.4805], ["Ga", 0.8333, 0.1667, 0.4805], ["N", 0.1667, 0.6667, 0.4671], ["N", 0.3333, 1.0, 0.4671], ["N", 0.1667, 0.1667, 0.4671], ["N", 0.3333, 0.5, 0.4671], ["N", 0.5, 0.8333, 0.4671], ["N", 0.5, 0.3333, 0.4671], ["N", 0.6667, 0.6667, 0.4671], ["N", 0.8333, 1.0, 0.4671], ["N", 0.6667, 0.1667, 0.4671], ["N", 0.8333, 0.5, 0.4671], ["N", 0.0, 0.8333, 0.4671], ["N", 1.0, 0.3333, 0.4671], ["Ga", 0.1667, 0.6667, 0.4259], ["Ga", 0.3333, 1.0, 0.4259], ["Ga", 0.1667, 0.1667, 0.4259], ["Ga", 0.3333, 0.5, 0.4259], ["Ga", 0.5, 0.8333, 0.4259], ["Ga", 0.5, 0.3333, 0.4259], ["Ga", 0.6667, 0.6667, 0.4259], ["Ga", 0.8333, 1.0, 0.4259], ["Ga", 0.6667, 0.1667, 0.4259], ["Ga", 0.8333, 0.5, 0.4259], ["Ga", 0.0, 0.8333, 0.4259], ["Ga", 1.0, 0.3333, 0.4259], ["N", 0.0, 0.5, 0.4125], ["N", 0.1667, 0.8333, 0.4125], ["N", 0.0, 0.0, 0.4125], ["N", 0.1667, 0.3333, 0.4125], ["N", 0.3333, 0.6667, 0.4125], ["N", 0.3333, 0.1667, 0.4125], ["N", 0.5, 0.5, 0.4125], ["N", 0.6667, 0.8333, 0.4125], ["N", 0.5, 0.0, 0.4125], ["N", 0.6667, 0.3333, 0.4125], ["N", 0.8333, 0.6667, 0.4125], ["N", 0.8333, 0.1667, 0.4125], ["Ga", 0.0, 0.5, 0.3714], ["Ga", 0.1667, 0.8333, 0.3714], ["Ga", 0.0, 0.0, 0.3714], ["Ga", 0.1667, 0.3333, 0.3714], ["Ga", 0.3333, 0.6667, 0.3714], ["Ga", 0.3333, 0.1667, 0.3714], ["Ga", 0.5, 0.5, 0.3714], ["Ga", 0.6667, 0.8333, 0.3714], ["Ga", 0.5, 0.0, 0.3714], ["Ga", 0.6667, 0.3333, 0.3714], ["Ga", 0.8333, 0.6667, 0.3714], ["Ga", 0.8333, 0.1667, 0.3714], ["N", 0.1667, 0.6667, 0.3579], ["N", 0.3333, 1.0, 0.3579], ["N", 0.1667, 0.1667, 0.3579], ["N", 0.3333, 0.5, 0.3579], ["N", 0.5, 0.8333, 0.3579], ["N", 0.5, 0.3333, 0.3579], ["N", 0.6667, 0.6667, 0.3579], ["N", 0.8333, 1.0, 0.3579], ["N", 0.6667, 0.1667, 0.3579], ["N", 0.8333, 0.5, 0.3579], ["N", 0.0, 0.8333, 0.3579], ["N", 1.0, 0.3333, 0.3579], ["H", 0.3333, 1.0, 0.3365], ["H", 0.1667, 0.1667, 0.3365], ["H", 0.3333, 0.5, 0.3365], ["H", 0.5, 0.8333, 0.3365], ["H", 0.6667, 0.6667, 0.3365], ["H", 0.6667, 0.1667, 0.3365], ["H", 0.8333, 0.5, 0.3365], ["H", 0.0, 0.8333, 0.3365], ["H", 1.0, 0.3333, 0.3365], ["Ga", 0.0008, 0.5061, 0.0007], ["Ga", 0.1685, 0.8412, 0.0033], ["Ga", 0.0001, 0.0089, 0.0012], ["Ga", 0.1603, 0.3374, 0.0009], ["Ga", 0.336, 0.6664, 0.0017], ["Ga", 0.329, 0.1722, 0.9982], ["Ga", 0.5028, 0.5006, 1.0], ["Ga", 0.6631, 0.8293, 0.9979], ["Ga", 0.4977, 0.0015, 0.9985], ["Ga", 0.6665, 0.3359, 0.9997], ["Ga", 0.8363, 0.6745, 0.9989], ["Ga", 0.8304, 0.1663, 0.9999], ["N", 0.1701, 0.6721, 0.0139], ["N", 0.3362, 0.0092, 0.0133], ["N", 0.1671, 0.1733, 0.014], ["N", 0.3341, 0.4988, 0.0136], ["N", 0.5004, 0.8367, 0.013], ["N", 0.4983, 0.3332, 0.013], ["N", 0.6683, 0.6682, 0.0132], ["N", 0.8281, 0.9979, 0.013], ["N", 0.6638, 0.168, 0.013], ["N", 0.8323, 0.5055, 0.0127], ["N", 0.999, 0.8388, 0.0139], ["N", 0.9941, 0.3361, 0.0142], ["Ga", 0.1672, 0.6669, 0.055], ["Ga", 0.3352, 0.0025, 0.0544], ["Ga", 0.1675, 0.1676, 0.0547], ["Ga", 0.3337, 0.4992, 0.0547], ["Ga", 0.501, 0.8346, 0.0542], ["Ga", 0.4996, 0.3329, 0.0542], ["Ga", 0.6672, 0.6673, 0.0542], ["Ga", 0.8321, 0.9994, 0.0542], ["Ga", 0.6663, 0.1668, 0.0541], ["Ga", 0.8329, 0.5008, 0.0542], ["Ga", 0.999, 0.8336, 0.0549], ["Ga", 0.9989, 0.3333, 0.0548], ["N", 0.0, 0.5, 0.068], ["N", 0.1667, 0.8333, 0.068], ["N", 0.0, 0.0, 0.068], ["N", 0.1667, 0.3333, 0.068], ["N", 0.3333, 0.6667, 0.068], ["N", 0.3333, 0.1667, 0.068], ["N", 0.5, 0.5, 0.068], ["N", 0.6667, 0.8333, 0.068], ["N", 0.5, 0.0, 0.068], ["N", 0.6667, 0.3333, 0.068], ["N", 0.8333, 0.6667, 0.068], ["N", 0.8333, 0.1667, 0.068], ["Ga", 0.0, 0.5, 0.1092], ["Ga", 0.1667, 0.8333, 0.1092], ["Ga", 0.0, 0.0, 0.1092], ["Ga", 0.1667, 0.3333, 0.1092], ["Ga", 0.3333, 0.6667, 0.1092], ["Ga", 0.3333, 0.1667, 0.1092], ["Ga", 0.5, 0.5, 0.1092], ["Ga", 0.6667, 0.8333, 0.1092], ["Ga", 0.5, 0.0, 0.1092], ["Ga", 0.6667, 0.3333, 0.1092], ["Ga", 0.8333, 0.6667, 0.1092], ["Ga", 0.8333, 0.1667, 0.1092], ["N", 0.1667, 0.6667, 0.1226], ["N", 0.3333, 1.0, 0.1226], ["N", 0.1667, 0.1667, 0.1226], ["N", 0.3333, 0.5, 0.1226], ["N", 0.5, 0.8333, 0.1226], ["N", 0.5, 0.3333, 0.1226], ["N", 0.6667, 0.6667, 0.1226], ["N", 0.8333, 1.0, 0.1226], ["N", 0.6667, 0.1667, 0.1226], ["N", 0.8333, 0.5, 0.1226], ["N", 0.0, 0.8333, 0.1226], ["N", 1.0, 0.3333, 0.1226], ["Ga", 0.1667, 0.6667, 0.1638], ["Ga", 0.3333, 1.0, 0.1638], ["Ga", 0.1667, 0.1667, 0.1638], ["Ga", 0.3333, 0.5, 0.1638], ["Ga", 0.5, 0.8333, 0.1638], ["Ga", 0.5, 0.3333, 0.1638], ["Ga", 0.6667, 0.6667, 0.1638], ["Ga", 0.8333, 1.0, 0.1638], ["Ga", 0.6667, 0.1667, 0.1638], ["Ga", 0.8333, 0.5, 0.1638], ["Ga", 0.0, 0.8333, 0.1638], ["Ga", 1.0, 0.3333, 0.1638], ["N", 0.0, 0.5, 0.1772], ["N", 0.1667, 0.8333, 0.1772], ["N", 0.0, 0.0, 0.1772], ["N", 0.1667, 0.3333, 0.1772], ["N", 0.3333, 0.6667, 0.1772], ["N", 0.3333, 0.1667, 0.1772], ["N", 0.5, 0.5, 0.1772], ["N", 0.6667, 0.8333, 0.1772], ["N", 0.5, 0.0, 0.1772], ["N", 0.6667, 0.3333, 0.1772], ["N", 0.8333, 0.6667, 0.1772], ["N", 0.8333, 0.1667, 0.1772], ["Ga", 0.0, 0.5, 0.2183], ["Ga", 0.1667, 0.8333, 0.2183], ["Ga", 0.0, 0.0, 0.2183], ["Ga", 0.1667, 0.3333, 0.2183], ["Ga", 0.3333, 0.6667, 0.2183], ["Ga", 0.3333, 0.1667, 0.2183], ["Ga", 0.5, 0.5, 0.2183], ["Ga", 0.6667, 0.8333, 0.2183], ["Ga", 0.5, 0.0, 0.2183], ["Ga", 0.6667, 0.3333, 0.2183], ["Ga", 0.8333, 0.6667, 0.2183], ["Ga", 0.8333, 0.1667, 0.2183], ["N", 0.1667, 0.6667, 0.2318], ["N", 0.3333, 1.0, 0.2318], ["N", 0.1667, 0.1667, 0.2318], ["N", 0.3333, 0.5, 0.2318], ["N", 0.5, 0.8333, 0.2318], ["N", 0.5, 0.3333, 0.2318], ["N", 0.6667, 0.6667, 0.2318], ["N", 0.8333, 1.0, 0.2318], ["N", 0.6667, 0.1667, 0.2318], ["N", 0.8333, 0.5, 0.2318], ["N", 0.0, 0.8333, 0.2318], ["N", 1.0, 0.3333, 0.2318], ["H", 0.3333, 1.0, 0.2532], ["H", 0.1667, 0.1667, 0.2532], ["H", 0.3333, 0.5, 0.2532], ["H", 0.5, 0.8333, 0.2532], ["H", 0.6667, 0.6667, 0.2532], ["H", 0.6667, 0.1667, 0.2532], ["H", 0.8333, 0.5, 0.2532], ["H", 0.0, 0.8333, 0.2532], ["H", 1.0, 0.3333, 0.2532], ["Zr", 0.1996, 0.1888, 0.7388], ["O", 0.1338, 0.6874, 0.7935], ["O", 0.8232, 0.8242, 0.8625], ["O", 0.336, 0.6751, 0.6304], ["Y", 0.3317, 0.6758, 0.8329], ["Y", 0.9599, 0.4655, 0.8221], ["O", 0.5974, 0.6056, 0.9024], ["O", 0.6602, 0.3418, 0.9606], ["Zr", 0.1825, 0.2676, 0.8202], ["O", 0.5141, 0.4965, 0.6312], ["O", 0.5511, 0.8407, 0.8475], ["O", 0.4319, 0.9879, 0.7442], ["O", 0.967, 0.1052, 0.8276], ["O", 0.4629, 0.7807, 0.6852], ["Y", 0.4229, 0.4008, 0.8744], ["O", 0.624, 0.1566, 0.851], ["O", 0.8514, 0.6215, 0.678], ["O", 0.1334, 0.7397, 0.7382], ["O", 0.3286, 0.1885, 0.6298], ["Y", 0.9243, 0.3423, 0.9354], ["O", 0.0297, 0.2497, 0.9075], ["O", 0.1704, 0.8583, 0.9644], ["O", 0.6162, 0.6358, 0.8069], ["O", 0.9354, 0.4635, 0.7497], ["O", 0.4052, 0.7198, 0.741], ["O", 0.9419, 0.8228, 0.7897], ["O", 0.6853, 0.8285, 0.7386], ["Y", 0.0012, 0.7367, 0.6437], ["O", 0.2044, 0.8611, 0.626], ["Y", 0.8142, 0.7008, 0.8259], ["Zr", 0.6288, 0.7895, 0.8793], ["O", 0.3352, 0.644, 0.9627], ["O", 0.5725, 0.5636, 0.6889], ["O", 0.5291, 0.5127, 0.9611], ["Zr", 0.1685, 0.2244, 0.9359], ["O", 0.9266, 0.3493, 0.8652], ["O", 0.4867, 0.0441, 0.6872], ["Y", 0.6599, 0.9839, 0.9352], ["O", 0.7119, 0.9228, 0.7937], ["O", 0.3545, 0.5524, 0.8661], ["O", 0.8264, 0.1375, 0.6285], ["O", 0.0149, 0.5292, 0.9625], ["O", 0.8885, 0.1788, 0.7573], ["Zr", 0.1372, 0.5038, 0.6543], ["Y", 0.766, 0.7372, 0.707], ["Y", 0.3513, 0.8653, 0.6582], ["O", 0.093, 0.7845, 0.9123], ["O", 0.4208, 0.7688, 0.7929], ["Y", 0.9826, 0.5775, 0.7081], ["O", 0.4905, 0.0013, 0.9591], ["O", 0.6787, 0.3385, 0.6291], ["O", 0.1866, 0.2597, 0.8642], ["O", 0.8308, 0.534, 0.8511], ["O", 0.7065, 0.1868, 0.7245], ["O", 0.0108, 0.0423, 0.7322], ["Y", 0.556, 0.4278, 0.7886], ["O", 0.1242, 0.3295, 0.9628], ["Zr", 0.461, 0.6145, 0.936], ["Zr", 0.8823, 0.0244, 0.6539], ["Y", 0.58, 0.9396, 0.7162], ["O", 0.7679, 0.067, 0.6843], ["Zr", 0.6702, 0.4834, 0.6558], ["O", 0.1705, 0.1759, 0.7813], ["O", 0.3195, 0.4075, 0.916], ["O", 0.5224, 0.0021, 0.6294], ["O", 0.5872, 0.2926, 0.7574], ["O", 0.0489, 0.1456, 0.6771], ["O", 0.8363, 0.4658, 0.9109], ["O", 0.7487, 0.8241, 0.6651], ["O", 0.9813, 0.9509, 0.6281], ["Y", 0.9216, 0.0153, 0.7769], ["Y", 0.7261, 0.0602, 0.8288], ["O", 0.6314, 0.3274, 0.6844], ["Zr", 0.5226, 0.1958, 0.7178], ["Y", 0.3883, 0.5422, 0.7176], ["Y", 0.6707, 0.1716, 0.6573], ["O", 0.7986, 0.6264, 0.6246], ["O", 0.3013, 0.4901, 0.6742], ["Y", 0.9947, 0.6157, 0.8837], ["O", 0.8625, 0.6592, 0.7341], ["O", 0.1844, 0.3476, 0.7271], ["Y", 0.1952, 0.6973, 0.9414], ["O", 0.6839, 0.1799, 0.9131], ["O", 0.1187, 0.5321, 0.9093], ["Zr", 0.9668, 0.6732, 0.7695], ["O", 0.3217, 0.1886, 0.9582], ["O", 0.1525, 0.351, 0.6295], ["O", 0.8085, 0.5252, 0.7943], ["O", 0.5453, 0.3186, 0.8975], ["Zr", 0.7112, 0.2975, 0.879], ["O", 0.8569, 0.7063, 0.9584], ["O", 0.1417, 0.6855, 0.6734], ["Zr", 0.3037, 0.7996, 0.7614], ["Y", 0.2611, 0.2757, 0.66], ["Zr", 0.5687, 0.7365, 0.775], ["Y", 0.5143, 0.6727, 0.6552], ["Zr", 0.0312, 0.8774, 0.9412], ["O", 0.7611, 0.9806, 0.8939], ["Y", 0.4972, 0.1778, 0.9367], ["O", 0.4943, 0.7817, 0.9116], ["O", 0.9928, 0.4017, 0.6851], ["O", 0.0919, 0.0358, 0.911], ["Zr", 0.7817, 0.2861, 0.7632], ["O", 0.0148, 0.5384, 0.6265], ["O", 0.6332, 0.8009, 0.9596], ["Y", 0.7015, 0.5236, 0.9335], ["O", 0.8037, 0.259, 0.8045], ["O", 0.49, 0.5279, 0.7576], ["O", 0.3958, 0.3447, 0.8245], ["O", 0.1576, 0.4304, 0.8213], ["Y", 0.9443, 0.216, 0.7123], ["O", 0.3473, 0.2145, 0.7104], ["O", 0.8167, 0.1549, 0.9616], ["Y", 0.9728, 0.0582, 0.8768], ["O", 0.1373, 0.6093, 0.8544], ["O", 0.0247, 0.0332, 0.9627], ["Zr", 0.1393, 0.4235, 0.8777]]}, "structure_after_r2scan": {"lattice_angstrom": [[9.567, 5.524, 0.0], [-9.567, 5.524, 0.0], [0.0, 0.0, 47.58]], "sites_fractional": [["Ga", 0.9992, 0.5012, 0.5887], ["Ga", 0.1771, 0.8365, 0.5884], ["Ga", 0.0025, 0.9908, 0.5905], ["Ga", 0.1622, 0.3297, 0.591], ["Ga", 0.3301, 0.6628, 0.5911], ["Ga", 0.3332, 0.1654, 0.5927], ["Ga", 0.497, 0.4909, 0.5917], ["Ga", 0.6673, 0.8331, 0.5815], ["Ga", 0.5027, 0.0015, 0.5913], ["Ga", 0.6683, 0.3317, 0.5903], ["Ga", 0.8266, 0.6575, 0.5872], ["Ga", 0.8338, 0.1642, 0.5902], ["N", 0.1701, 0.666, 0.5754], ["N", 0.3402, 0.0052, 0.5761], ["N", 0.164, 0.1631, 0.5773], ["N", 0.3333, 0.4967, 0.5777], ["N", 0.4979, 0.8312, 0.5767], ["N", 0.5008, 0.3307, 0.5768], ["N", 0.6605, 0.6618, 0.5758], ["N", 0.8373, 0.9984, 0.5759], ["N", 0.6686, 0.1649, 0.5766], ["N", 0.8313, 0.4945, 0.5747], ["N", 0.0003, 0.825, 0.576], ["N", 0.9979, 0.3317, 0.5765], ["Ga", 0.1671, 0.6666, 0.535], ["Ga", 0.3348, 0.0021, 0.5355], ["Ga", 0.1672, 0.1668, 0.5361], ["Ga", 0.3333, 0.4994, 0.5362], ["Ga", 0.4969, 0.8332, 0.5348], ["Ga", 0.4998, 0.3323, 0.536], ["Ga", 0.6652, 0.6636, 0.5342], ["Ga", 0.8365, 0.0025, 0.5344], ["Ga", 0.6668, 0.1668, 0.5357], ["Ga", 0.8329, 0.4981, 0.5346], ["Ga", 0.0007, 0.8326, 0.5352], ["Ga", 0.0002, 0.3334, 0.5355], ["N", 0.0, 0.5, 0.5217], ["N", 0.1667, 0.8333, 0.5217], ["N", 0.0, 0.0, 0.5217], ["N", 0.1667, 0.3333, 0.5217], ["N", 0.3333, 0.6667, 0.5217], ["N", 0.3333, 0.1667, 0.5217], ["N", 0.5, 0.5, 0.5217], ["N", 0.6667, 0.8333, 0.5217], ["N", 0.5, 0.0, 0.5217], ["N", 0.6667, 0.3333, 0.5217], ["N", 0.8333, 0.6667, 0.5217], ["N", 0.8333, 0.1667, 0.5217], ["Ga", 0.0, 0.5, 0.4805], ["Ga", 0.1667, 0.8333, 0.4805], ["Ga", 0.0, 0.0, 0.4805], ["Ga", 0.1667, 0.3333, 0.4805], ["Ga", 0.3333, 0.6667, 0.4805], ["Ga", 0.3333, 0.1667, 0.4805], ["Ga", 0.5, 0.5, 0.4805], ["Ga", 0.6667, 0.8333, 0.4805], ["Ga", 0.5, 0.0, 0.4805], ["Ga", 0.6667, 0.3333, 0.4805], ["Ga", 0.8333, 0.6667, 0.4805], ["Ga", 0.8333, 0.1667, 0.4805], ["N", 0.1667, 0.6667, 0.4671], ["N", 0.3333, 1.0, 0.4671], ["N", 0.1667, 0.1667, 0.4671], ["N", 0.3333, 0.5, 0.4671], ["N", 0.5, 0.8333, 0.4671], ["N", 0.5, 0.3333, 0.4671], ["N", 0.6667, 0.6667, 0.4671], ["N", 0.8333, 1.0, 0.4671], ["N", 0.6667, 0.1667, 0.4671], ["N", 0.8333, 0.5, 0.4671], ["N", 0.0, 0.8333, 0.4671], ["N", 1.0, 0.3333, 0.4671], ["Ga", 0.1667, 0.6667, 0.4259], ["Ga", 0.3333, 1.0, 0.4259], ["Ga", 0.1667, 0.1667, 0.4259], ["Ga", 0.3333, 0.5, 0.4259], ["Ga", 0.5, 0.8333, 0.4259], ["Ga", 0.5, 0.3333, 0.4259], ["Ga", 0.6667, 0.6667, 0.4259], ["Ga", 0.8333, 1.0, 0.4259], ["Ga", 0.6667, 0.1667, 0.4259], ["Ga", 0.8333, 0.5, 0.4259], ["Ga", 0.0, 0.8333, 0.4259], ["Ga", 1.0, 0.3333, 0.4259], ["N", 0.0, 0.5, 0.4125], ["N", 0.1667, 0.8333, 0.4125], ["N", 0.0, 0.0, 0.4125], ["N", 0.1667, 0.3333, 0.4125], ["N", 0.3333, 0.6667, 0.4125], ["N", 0.3333, 0.1667, 0.4125], ["N", 0.5, 0.5, 0.4125], ["N", 0.6667, 0.8333, 0.4125], ["N", 0.5, 0.0, 0.4125], ["N", 0.6667, 0.3333, 0.4125], ["N", 0.8333, 0.6667, 0.4125], ["N", 0.8333, 0.1667, 0.4125], ["Ga", 0.0, 0.5, 0.3714], ["Ga", 0.1667, 0.8333, 0.3714], ["Ga", 0.0, 0.0, 0.3714], ["Ga", 0.1667, 0.3333, 0.3714], ["Ga", 0.3333, 0.6667, 0.3714], ["Ga", 0.3333, 0.1667, 0.3714], ["Ga", 0.5, 0.5, 0.3714], ["Ga", 0.6667, 0.8333, 0.3714], ["Ga", 0.5, 0.0, 0.3714], ["Ga", 0.6667, 0.3333, 0.3714], ["Ga", 0.8333, 0.6667, 0.3714], ["Ga", 0.8333, 0.1667, 0.3714], ["N", 0.1667, 0.6667, 0.3579], ["N", 0.3333, 1.0, 0.3579], ["N", 0.1667, 0.1667, 0.3579], ["N", 0.3333, 0.5, 0.3579], ["N", 0.5, 0.8333, 0.3579], ["N", 0.5, 0.3333, 0.3579], ["N", 0.6667, 0.6667, 0.3579], ["N", 0.8333, 1.0, 0.3579], ["N", 0.6667, 0.1667, 0.3579], ["N", 0.8333, 0.5, 0.3579], ["N", 0.0, 0.8333, 0.3579], ["N", 1.0, 0.3333, 0.3579], ["H", 0.3333, 1.0, 0.3365], ["H", 0.1667, 0.1667, 0.3365], ["H", 0.3333, 0.5, 0.3365], ["H", 0.5, 0.8333, 0.3365], ["H", 0.6667, 0.6667, 0.3365], ["H", 0.6667, 0.1667, 0.3365], ["H", 0.8333, 0.5, 0.3365], ["H", 0.0, 0.8333, 0.3365], ["H", 1.0, 0.3333, 0.3365], ["Ga", 0.9997, 0.5034, 0.0008], ["Ga", 0.1692, 0.8403, 0.0031], ["Ga", 0.0005, 0.0078, 0.0012], ["Ga", 0.1611, 0.3361, 0.0008], ["Ga", 0.3366, 0.6656, 0.0013], ["Ga", 0.3299, 0.1713, 0.9983], ["Ga", 0.5036, 0.5002, 0.0], ["Ga", 0.6634, 0.8284, 0.9983], ["Ga", 0.4988, 0.0009, 0.9986], ["Ga", 0.6662, 0.3346, 0.9998], ["Ga", 0.8361, 0.6734, 0.999], ["Ga", 0.8311, 0.1656, 0.0], ["N", 0.1701, 0.6706, 0.0136], ["N", 0.3366, 0.0082, 0.0133], ["N", 0.1678, 0.1723, 0.014], ["N", 0.3348, 0.4984, 0.0135], ["N", 0.5005, 0.8356, 0.0131], ["N", 0.4986, 0.3326, 0.0131], ["N", 0.6687, 0.6675, 0.0134], ["N", 0.8289, 0.9972, 0.0132], ["N", 0.6646, 0.1675, 0.0132], ["N", 0.8322, 0.5046, 0.0128], ["N", 0.9997, 0.838, 0.0139], ["N", 0.9952, 0.335, 0.0143], ["Ga", 0.1673, 0.6668, 0.0548], ["Ga", 0.3352, 0.0025, 0.0543], ["Ga", 0.1676, 0.1676, 0.0546], ["Ga", 0.3337, 0.4993, 0.0545], ["Ga", 0.5008, 0.8344, 0.0541], ["Ga", 0.4995, 0.3329, 0.0541], ["Ga", 0.6673, 0.6672, 0.0543], ["Ga", 0.8321, 0.9992, 0.0542], ["Ga", 0.6663, 0.1667, 0.0541], ["Ga", 0.8327, 0.5007, 0.0541], ["Ga", 0.9989, 0.8336, 0.0548], ["Ga", 0.999, 0.3331, 0.0548], ["N", 0.0, 0.5, 0.068], ["N", 0.1667, 0.8333, 0.068], ["N", 0.0, 0.0, 0.068], ["N", 0.1667, 0.3333, 0.068], ["N", 0.3333, 0.6667, 0.068], ["N", 0.3333, 0.1667, 0.068], ["N", 0.5, 0.5, 0.068], ["N", 0.6667, 0.8333, 0.068], ["N", 0.5, 0.0, 0.068], ["N", 0.6667, 0.3333, 0.068], ["N", 0.8333, 0.6667, 0.068], ["N", 0.8333, 0.1667, 0.068], ["Ga", 0.0, 0.5, 0.1092], ["Ga", 0.1667, 0.8333, 0.1092], ["Ga", 0.0, 0.0, 0.1092], ["Ga", 0.1667, 0.3333, 0.1092], ["Ga", 0.3333, 0.6667, 0.1092], ["Ga", 0.3333, 0.1667, 0.1092], ["Ga", 0.5, 0.5, 0.1092], ["Ga", 0.6667, 0.8333, 0.1092], ["Ga", 0.5, 0.0, 0.1092], ["Ga", 0.6667, 0.3333, 0.1092], ["Ga", 0.8333, 0.6667, 0.1092], ["Ga", 0.8333, 0.1667, 0.1092], ["N", 0.1667, 0.6667, 0.1226], ["N", 0.3333, 1.0, 0.1226], ["N", 0.1667, 0.1667, 0.1226], ["N", 0.3333, 0.5, 0.1226], ["N", 0.5, 0.8333, 0.1226], ["N", 0.5, 0.3333, 0.1226], ["N", 0.6667, 0.6667, 0.1226], ["N", 0.8333, 1.0, 0.1226], ["N", 0.6667, 0.1667, 0.1226], ["N", 0.8333, 0.5, 0.1226], ["N", 0.0, 0.8333, 0.1226], ["N", 1.0, 0.3333, 0.1226], ["Ga", 0.1667, 0.6667, 0.1638], ["Ga", 0.3333, 1.0, 0.1638], ["Ga", 0.1667, 0.1667, 0.1638], ["Ga", 0.3333, 0.5, 0.1638], ["Ga", 0.5, 0.8333, 0.1638], ["Ga", 0.5, 0.3333, 0.1638], ["Ga", 0.6667, 0.6667, 0.1638], ["Ga", 0.8333, 1.0, 0.1638], ["Ga", 0.6667, 0.1667, 0.1638], ["Ga", 0.8333, 0.5, 0.1638], ["Ga", 0.0, 0.8333, 0.1638], ["Ga", 1.0, 0.3333, 0.1638], ["N", 0.0, 0.5, 0.1772], ["N", 0.1667, 0.8333, 0.1772], ["N", 0.0, 0.0, 0.1772], ["N", 0.1667, 0.3333, 0.1772], ["N", 0.3333, 0.6667, 0.1772], ["N", 0.3333, 0.1667, 0.1772], ["N", 0.5, 0.5, 0.1772], ["N", 0.6667, 0.8333, 0.1772], ["N", 0.5, 0.0, 0.1772], ["N", 0.6667, 0.3333, 0.1772], ["N", 0.8333, 0.6667, 0.1772], ["N", 0.8333, 0.1667, 0.1772], ["Ga", 0.0, 0.5, 0.2183], ["Ga", 0.1667, 0.8333, 0.2183], ["Ga", 0.0, 0.0, 0.2183], ["Ga", 0.1667, 0.3333, 0.2183], ["Ga", 0.3333, 0.6667, 0.2183], ["Ga", 0.3333, 0.1667, 0.2183], ["Ga", 0.5, 0.5, 0.2183], ["Ga", 0.6667, 0.8333, 0.2183], ["Ga", 0.5, 0.0, 0.2183], ["Ga", 0.6667, 0.3333, 0.2183], ["Ga", 0.8333, 0.6667, 0.2183], ["Ga", 0.8333, 0.1667, 0.2183], ["N", 0.1667, 0.6667, 0.2318], ["N", 0.3333, 1.0, 0.2318], ["N", 0.1667, 0.1667, 0.2318], ["N", 0.3333, 0.5, 0.2318], ["N", 0.5, 0.8333, 0.2318], ["N", 0.5, 0.3333, 0.2318], ["N", 0.6667, 0.6667, 0.2318], ["N", 0.8333, 1.0, 0.2318], ["N", 0.6667, 0.1667, 0.2318], ["N", 0.8333, 0.5, 0.2318], ["N", 0.0, 0.8333, 0.2318], ["N", 1.0, 0.3333, 0.2318], ["H", 0.3333, 1.0, 0.2532], ["H", 0.1667, 0.1667, 0.2532], ["H", 0.3333, 0.5, 0.2532], ["H", 0.5, 0.8333, 0.2532], ["H", 0.6667, 0.6667, 0.2532], ["H", 0.6667, 0.1667, 0.2532], ["H", 0.8333, 0.5, 0.2532], ["H", 0.0, 0.8333, 0.2532], ["H", 1.0, 0.3333, 0.2532], ["Zr", 0.1968, 0.1838, 0.7387], ["O", 0.1246, 0.6762, 0.7934], ["O", 0.8271, 0.8181, 0.8626], ["O", 0.3325, 0.6688, 0.6303], ["Y", 0.3371, 0.6704, 0.8341], ["Y", 0.9625, 0.462, 0.8215], ["O", 0.6001, 0.6019, 0.9028], ["O", 0.6587, 0.3379, 0.9607], ["Zr", 0.1828, 0.2613, 0.8202], ["O", 0.5085, 0.4884, 0.6311], ["O", 0.5585, 0.8356, 0.848], ["O", 0.4263, 0.9797, 0.7445], ["O", 0.9672, 0.0991, 0.8275], ["O", 0.4571, 0.77, 0.6856], ["Y", 0.423, 0.3934, 0.8744], ["O", 0.6256, 0.1483, 0.8515], ["O", 0.845, 0.6116, 0.678], ["O", 0.1297, 0.729, 0.7382], ["O", 0.3232, 0.1803, 0.63], ["Y", 0.9244, 0.3359, 0.9347], ["O", 0.032, 0.2441, 0.9073], ["O", 0.1695, 0.853, 0.9642], ["O", 0.6118, 0.6291, 0.8066], ["O", 0.9276, 0.4549, 0.7495], ["O", 0.403, 0.7149, 0.7415], ["O", 0.939, 0.8156, 0.7895], ["O", 0.68, 0.8185, 0.7381], ["Y", 0.9965, 0.7292, 0.6441], ["O", 0.1993, 0.8529, 0.6264], ["Y", 0.8109, 0.6931, 0.8254], ["Zr", 0.6362, 0.7864, 0.8801], ["O", 0.3351, 0.6421, 0.9624], ["O", 0.5665, 0.5555, 0.6885], ["O", 0.5307, 0.5115, 0.9613], ["Zr", 0.1711, 0.2204, 0.9359], ["O", 0.9276, 0.3459, 0.8652], ["O", 0.4826, 0.0352, 0.6873], ["Y", 0.662, 0.9808, 0.9355], ["O", 0.709, 0.9167, 0.7932], ["O", 0.3551, 0.5447, 0.8668], ["O", 0.8224, 0.1322, 0.6284], ["O", 0.01, 0.5202, 0.9626], ["O", 0.8845, 0.1701, 0.7572], ["Zr", 0.1313, 0.496, 0.6544], ["Y", 0.7598, 0.7289, 0.7065], ["Y", 0.3474, 0.8573, 0.6584], ["O", 0.0853, 0.7748, 0.9125], ["O", 0.4156, 0.7603, 0.7934], ["Y", 0.9767, 0.5689, 0.708], ["O", 0.4941, 0.0009, 0.9593], ["O", 0.6743, 0.3309, 0.6292], ["O", 0.1881, 0.2526, 0.8642], ["O", 0.8308, 0.5275, 0.8506], ["O", 0.7012, 0.1767, 0.7245], ["O", 0.0088, 0.0353, 0.7322], ["Y", 0.5524, 0.421, 0.7881], ["O", 0.1272, 0.3265, 0.9628], ["Zr", 0.4621, 0.6112, 0.9359], ["Zr", 0.8772, 0.0179, 0.6538], ["Y", 0.5744, 0.9308, 0.7164], ["O", 0.7625, 0.0569, 0.6843], ["Zr", 0.6646, 0.4749, 0.6557], ["O", 0.1699, 0.1715, 0.7812], ["O", 0.3229, 0.4024, 0.9163], ["O", 0.5184, 0.9956, 0.6295], ["O", 0.5834, 0.2835, 0.7575], ["O", 0.0444, 0.1386, 0.677], ["O", 0.8371, 0.4604, 0.9106], ["O", 0.743, 0.8156, 0.6643], ["O", 0.9758, 0.9449, 0.6279], ["Y", 0.9208, 0.0085, 0.7767], ["Y", 0.7285, 0.0553, 0.8284], ["O", 0.6266, 0.3198, 0.6844], ["Zr", 0.5174, 0.187, 0.7179], ["Y", 0.3835, 0.5371, 0.7174], ["Y", 0.6667, 0.1643, 0.6577], ["O", 0.7949, 0.6206, 0.6247], ["O", 0.2955, 0.4833, 0.674], ["Y", 0.9947, 0.6097, 0.883], ["O", 0.8608, 0.6564, 0.7335], ["O", 0.1804, 0.342, 0.7267], ["Y", 0.1875, 0.6867, 0.9415], ["O", 0.6869, 0.1763, 0.9132], ["O", 0.1182, 0.5255, 0.9091], ["Zr", 0.9612, 0.6646, 0.769], ["O", 0.3237, 0.1853, 0.9584], ["O", 0.1475, 0.3437, 0.6294], ["O", 0.8026, 0.5199, 0.7941], ["O", 0.5479, 0.3144, 0.8974], ["Zr", 0.7133, 0.2929, 0.8787], ["O", 0.8563, 0.7017, 0.9588], ["O", 0.1374, 0.6769, 0.6735], ["Zr", 0.2985, 0.7917, 0.7619], ["Y", 0.2564, 0.2694, 0.6599], ["Zr", 0.5644, 0.73, 0.7748], ["Y", 0.509, 0.6646, 0.655], ["Zr", 0.0301, 0.8729, 0.9413], ["O", 0.7697, 0.9746, 0.8955], ["Y", 0.4988, 0.1737, 0.9363], ["O", 0.4993, 0.7796, 0.9116], ["O", 0.9854, 0.3924, 0.6845], ["O", 0.0972, 0.0328, 0.9113], ["Zr", 0.7766, 0.2767, 0.763], ["O", 0.0108, 0.533, 0.6265], ["O", 0.634, 0.7994, 0.9601], ["Y", 0.703, 0.5187, 0.9335], ["O", 0.8042, 0.2549, 0.8044], ["O", 0.4854, 0.5207, 0.7573], ["O", 0.3958, 0.3393, 0.8247], ["O", 0.1587, 0.4242, 0.8221], ["Y", 0.94, 0.2075, 0.7122], ["O", 0.3439, 0.2074, 0.7106], ["O", 0.8186, 0.1528, 0.9619], ["Y", 0.9769, 0.0518, 0.8768], ["O", 0.1403, 0.6048, 0.8542], ["O", 0.0245, 0.029, 0.9627], ["Zr", 0.1389, 0.4165, 0.8773]]}, "definitions": "The barrier for holes is the channel's valence edge less the insulator's, and that for electrons is the insulator's conduction edge less the channel's. By our own rule, the glass's valence edge passes over one filled level for every 20 anions, which in oxides usually puts it 0.2 to 0.7 eV under the highest, and with nitrogen can put it further. Its conduction edge passes over up to as many empty levels that are spread over fewer than ten atoms.", "run_times": ["r²SCAN and HSE06 on the channel's crystal (4 atoms): 11 s on 16 vCPUs (Intel Xeon).", "melt, quench and vibrations of the glass with PET-MAD, 6 runs (100 atoms): 1,414 to 1,990 s each on 4 vCPUs (AMD EPYC).", "r²SCAN relaxation of the glass in the DFT code, 6 runs (100 atoms): 198 to 527 s each on 16 vCPUs (AMD EPYC, Intel Xeon).", "levels of the glass in the DFT code, once with HSE06 and twice with dielectric-dependent PBE0, 6 runs (100 atoms): 188 to 588 s each on 16 vCPUs (AMD EPYC, Intel Xeon).", "melt and quench of the insulator on the channel with PET-MAD, 10 runs (285 atoms): 1,338 to 1,732 s each on 16 vCPUs (AMD EPYC, Intel Xeon).", "r²SCAN relaxation of the stack in the DFT code, 10 runs (375 atoms): 435 to 827 s each on 16 vCPUs (AMD EPYC, Intel Xeon)."]}